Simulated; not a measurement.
{"formula": "LaCuSnS3", "space_group": "P2_1/m", "property": "electric field gradients and quadrupole couplings", "method": {"name": "r²SCAN", "program": "dft", "known_error": "In our tests on 74 crystals, 83 quadrupole couplings of various elements lay typically 10% from the measured ones, and within 25% four times in five, though small ones can be far off."}, "notes": ["The gradients are for atoms at rest. Vzz is the tensor's principal value of largest size. A coupling is the size of eQVzz/h, for the isotope's tabulated quadrupole moment Q (Stone, IAEA, INDC(NDS)-0833, 2021). A site's number counts its element's sites in the structure's order.", "Spin–orbit coupling is left out, which can move the gradients at and beside Sn. In our tests it moved some heavy elements' by next to nothing, and Bi's in Bi₂Se₃ by over half.", "The remaining notes are on the crystal's structure and ground state.", "r²SCAN puts Cu's and Ag's filled d levels too high, so such a compound's gap is typically 0.6 to 1.1 eV too narrow, and can close."], "caution": "Some of these results are doubtful; see the notes after them.", "structure": {"cell": {"a": 8.588, "b": 3.905, "c": 8.591, "beta": 94}, "sites": [["La", "2e", 0.2141, 0.25, 0.1444], ["Cu", "2e", 0.5792, 0.25, 0.0881], ["Sn", "2e", 0.1758, 0.25, 0.6376], ["S", "2e", 0.533, 0.25, 0.8117], ["S", "2e", 0.8541, 0.25, 0.1165], ["S", "2e", 0.8744, 0.25, 0.6199]], "relaxed_in": "r²SCAN", "starting_structure": "a calculated one from the Alexandria database"}, "values": {"sites": {"La": {"Vzz_1e21_V_per_m2": 4.89, "asymmetry": 0.79, "isotope": "139La", "quadrupole_coupling_size_MHz": 24.4, "highest_NQR_line_MHz": 4.88}, "Cu": {"Vzz_1e21_V_per_m2": 1.84, "asymmetry": 0.94, "Vzz_axis": "along a (towards a neighbouring S)", "isotope": "63Cu", "quadrupole_coupling_size_MHz": 9.81, "highest_NQR_line_MHz": 5.58}, "Sn": {"Vzz_1e21_V_per_m2": -18.1, "asymmetry": 0.05}, "S1": {"Vzz_1e21_V_per_m2": -2.62, "asymmetry": 0.34, "isotope": "33S", "quadrupole_coupling_size_MHz": 4.39, "highest_NQR_line_MHz": 2.24}, "S2": {"Vzz_1e21_V_per_m2": 1.71, "asymmetry": 0.32, "isotope": "33S", "quadrupole_coupling_size_MHz": 2.88, "highest_NQR_line_MHz": 1.46}, "S3": {"Vzz_1e21_V_per_m2": 2.45, "asymmetry": 0.77, "isotope": "33S", "quadrupole_coupling_size_MHz": 4.11, "highest_NQR_line_MHz": 2.25}}}, "ground_state": {"method": "r²SCAN", "program": "dft", "energy_above_hull_meV_per_atom": 76, "magnetic_order": "none"}, "notes_on_the_results": {"notes": ["By Löwdin's projections, Cu's d orbitals hold 9.77 electrons, and dxy + dx²−y² − (dxz + dyz)/2 − dz² is +0.03, with z along the axis of Vzz. These counts move charge from anions to cations, so they compare only between sites with like neighbours, and to about 0.03 electron. A positive imbalance makes Vzz more positive, but uneven p orbitals, which aren't counted, often outweigh it.", "Where the asymmetry is near 1, Vzz's sign and axis say little."]}, "run_times": {"this_property": ["r²SCAN single point with electric field gradients (12 atoms, 150 k-points): 32 s on 4 vCPUs (Intel Xeon).", "r²SCAN single point (12 atoms, 150 k-points): 30 s on 4 vCPUs (AMD EPYC).", "Together these used 4.1 vCPU-minutes."]}}